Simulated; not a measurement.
{"material": "amorphous Si₀.₉Zn₀.₁O₁.₉ on GaN", "family": "amorphous insulators on GaN and silicon carbide", "design": {"channel": "GaN", "host": "Si", "guest": "Zn", "share": 0.1, "nitrogen": 0}, "what": "one cell of amorphous Si₀.₉Zn₀.₁O₁.₉", "formula": "Zn4O76Si36", "method": "Quenched from the melt with the learned potential PET-MAD, which also gave the vibrations, and relaxed with its cell in r²SCAN (our DFT code). The gap with vibrations is from one snapshot, so its difference from the gap at rest is noisy. A gap is at Γ. It passes over one filled level for every 20 anions, and up to as many empty ones that are spread over fewer than ten atoms. The optical permittivity is from r²SCAN in VASP.", "check_against_measurements": {"summary": "Barriers for holes were compared with 18 photoemission values from three groups, mostly of simple oxides on GaN. A change of insulator within one group's values was 0.63 eV off, against 1.03 eV for predicting no change, but among the metal oxides alone it was hardly better than predicting no change. Barriers for electrons failed the same check (1.6 eV off, no better than no change), and oxynitrides, the interface's own dipole and the other properties are unchecked.", "properties": {"barrier for holes": {"bar": "missed, with an error in a change of 0.63 eV, where 0.5 was allowed and predicting no change gives 1.03", "least_change_taken_as_resolved": "0.65 eV"}}, "failed": {"barrier for electrons": "an error in a change of 1.63 eV, against a bar of 0.50 and 1.60 for predicting no change"}}, "known_limit": "Against 12 measured cases on GaN and SiC, ten of this method's conduction edges were within about 0.8 eV, as often high as low. MgO's was about 3 eV too low, and that of an oxide of Al and Ti 1.5 eV too high. So a change in the barrier for electrons between insulators was no better than predicting none.", "caveats": ["By our own rule, a cell is partly crystallised if its cations' strongest Bragg peak is over half a perfect crystal's. Glassy ones have 0.15 to 0.4 of it, and some lie between.", "The hybrid's gaps of these glasses can miss those of real films by about 2 eV either way. Silica's is 9.9 eV against a measured 8.9 (Afanas'ev and Stesmans, 2000), and MgO's barriers on GaN are 2.3 eV for holes and 0.1 for electrons, against a measured 1.2 and 2.8 (Supardan and colleagues, 2019)."], "quench_ps": 13.8, "partly_crystallised": false, "density_g_cm3": 2.342, "optical_permittivity_zz": 2.145, "gap_ev": {"r2scan": 5.21, "hse06": 6.455, "dielectric_dependent_pbe0": 9.476, "dielectric_dependent_pbe0_with_vibrations": 9.128}, "cations": {"Si": {"anions_around": 4.0, "median_bond_angstrom": 1.62}, "Zn": {"anions_around": 2.5, "median_bond_angstrom": 1.798}}, "largest_force_left_ev_angstrom": 0.051, "structure_from_learned_potential": {"lattice_angstrom": [[12.051, 0.0, 0.0], [0.0, 12.051, 0.0], [0.0, 0.0, 12.051]], "sites_fractional": [["O", 0.7608, 0.9596, 0.8566], ["Si", 0.3129, 0.1968, 0.6668], ["O", 0.4218, 0.2238, 0.597], ["O", 0.6113, 0.1196, 0.5644], ["Si", 0.1845, 0.4885, 0.9456], ["O", 0.7618, 0.5413, 0.0522], ["Zn", 0.3861, 0.6369, 0.9934], ["O", 0.6312, 0.5421, 0.6509], ["Si", 0.5753, 0.4804, 0.5454], ["O", 0.4439, 0.5201, 0.5511], ["O", 0.1052, 0.1011, 0.1188], ["Si", 0.7278, 0.419, 0.0158], ["O", 0.7278, 0.3493, 0.3406], ["Si", 0.5916, 0.9673, 0.1589], ["O", 0.1786, 0.4723, 0.0809], ["O", 0.6639, 0.0041, 0.0531], ["Si", 0.2001, 0.9815, 0.5769], ["Si", 0.4767, 0.155, 0.2904], ["O", 0.2708, 0.9229, 0.2262], ["Zn", 0.4303, 0.0537, 0.9494], ["O", 0.739, 0.9532, 0.6404], ["O", 0.1666, 0.1588, 0.9217], ["O", 0.4717, 0.9184, 0.1171], ["O", 0.1959, 0.371, 0.8802], ["O", 0.8032, 0.5424, 0.2665], ["Si", 0.6268, 0.987, 0.5787], ["O", 0.0744, 0.0141, 0.5988], ["O", 0.9208, 0.1575, 0.2317], ["Si", 0.3102, 0.9709, 0.3477], ["O", 0.0063, 0.2239, 0.6232], ["O", 0.5888, 0.3475, 0.5595], ["Si", 0.083, 0.4765, 0.4233], ["O", 0.6387, 0.5198, 0.4327], ["O", 0.3477, 0.6726, 0.4299], ["O", 0.2801, 0.5725, 0.912], ["O", 0.1085, 0.4795, 0.2922], ["O", 0.154, 0.5573, 0.5113], ["Si", 0.0417, 0.5526, 0.5958], ["Si", 0.1818, 0.8151, 0.9619], ["O", 0.0998, 0.7301, 0.0219], ["O", 0.4112, 0.4445, 0.1221], ["Si", 0.6607, 0.7881, 0.4406], ["Si", 0.5332, 0.5005, 0.1063], ["O", 0.8064, 0.7337, 0.155], ["Si", 0.1448, 0.4006, 0.1881], ["Si", 0.0055, 0.1897, 0.1316], ["Zn", 0.904, 0.03, 0.3477], ["O", 0.3929, 0.8145, 0.7747], ["O", 0.2544, 0.3259, 0.214], ["O", 0.4695, 0.7374, 0.5878], ["O", 0.2891, 0.6578, 0.6574], ["Si", 0.5372, 0.2273, 0.5301], ["O", 0.9388, 0.1983, 0.013], ["O", 0.0066, 0.6534, 0.6766], ["Si", 0.5018, 0.8121, 0.6952], ["Si", 0.9676, 0.0967, 0.6004], ["O", 0.6311, 0.9192, 0.4624], ["O", 0.9566, 0.5941, 0.0993], ["O", 0.2157, 0.9802, 0.4419], ["O", 0.798, 0.6466, 0.7309], ["Si", 0.2581, 0.2557, 0.9019], ["Si", 0.0088, 0.6386, 0.9831], ["O", 0.5182, 0.6239, 0.0611], ["Si", 0.3806, 0.6394, 0.5571], ["Si", 0.6769, 0.0407, 0.9242], ["O", 0.5948, 0.4196, 0.0131], ["O", 0.9005, 0.0858, 0.4872], ["O", 0.3365, 0.212, 0.8004], ["O", 0.3018, 0.804, 0.0326], ["O", 0.1348, 0.9402, 0.9696], ["O", 0.6599, 0.8749, 0.2219], ["O", 0.1937, 0.7801, 0.8322], ["O", 0.6041, 0.7445, 0.7512], ["Si", 0.3628, 0.3205, 0.1339], ["Si", 0.8273, 0.9536, 0.7396], ["O", 0.4526, 0.2401, 0.1902], ["O", 0.7718, 0.7755, 0.3677], ["O", 0.9029, 0.0612, 0.7146], ["O", 0.5991, 0.4911, 0.2223], ["O", 0.7689, 0.3097, 0.0961], ["Si", 0.1799, 0.0597, 0.013], ["O", 0.2148, 0.282, 0.6377], ["Si", 0.8317, 0.6036, 0.1496], ["Si", 0.2722, 0.7762, 0.7234], ["O", 0.7994, 0.3658, 0.9125], ["Si", 0.82, 0.248, 0.9801], ["O", 0.3908, 0.7458, 0.226], ["Si", 0.9118, 0.7099, 0.7585], ["O", 0.2804, 0.07, 0.638], ["O", 0.4029, 0.8842, 0.3915], ["O", 0.2278, 0.8615, 0.6299], ["O", 0.9659, 0.523, 0.4819], ["Si", 0.4258, 0.7554, 0.3569], ["O", 0.3646, 0.0909, 0.3267], ["O", 0.0558, 0.4355, 0.6633], ["Si", 0.3574, 0.8523, 0.1489], ["O", 0.0631, 0.5367, 0.9154], ["O", 0.0451, 0.3156, 0.1598], ["O", 0.8784, 0.9239, 0.2438], ["O", 0.5195, 0.2213, 0.3973], ["Zn", 0.8134, 0.2638, 0.2574], ["O", 0.31, 0.044, 0.0358], ["O", 0.6944, 0.7286, 0.5553], ["Si", 0.6938, 0.4748, 0.3174], ["O", 0.3372, 0.2722, 0.0102], ["O", 0.93, 0.6959, 0.8909], ["Si", 0.6809, 0.6645, 0.6714], ["O", 0.9022, 0.8415, 0.7341], ["O", 0.57, 0.071, 0.2419], ["O", 0.7399, 0.1595, 0.9256], ["Si", 0.7857, 0.8309, 0.2455], ["O", 0.5557, 0.7316, 0.3768], ["O", 0.0987, 0.3484, 0.4651], ["Si", 0.0928, 0.3214, 0.5989], ["O", 0.5554, 0.0505, 0.8715], ["O", 0.5267, 0.9366, 0.6546]]}, "structure_after_r2scan": {"lattice_angstrom": [[12.575, 0.189, 0.256], [0.189, 12.006, -0.074], [0.256, -0.074, 11.696]], "sites_fractional": [["O", 0.7378, 0.9697, 0.8388], ["Si", 0.3076, 0.2017, 0.6557], ["O", 0.4052, 0.238, 0.5749], ["O", 0.5844, 0.1149, 0.5661], ["Si", 0.1903, 0.5004, 0.9393], ["O", 0.7699, 0.5413, 0.0399], ["Zn", 0.3942, 0.6248, 0.9892], ["O", 0.6363, 0.532, 0.6596], ["Si", 0.5791, 0.4754, 0.5523], ["O", 0.4543, 0.5199, 0.5634], ["O", 0.1203, 0.1106, 0.121], ["Si", 0.7403, 0.4166, 0.0091], ["O", 0.731, 0.3475, 0.3421], ["Si", 0.5772, 0.9508, 0.1494], ["O", 0.1813, 0.4827, 0.0776], ["O", 0.6448, 0.9921, 0.0408], ["Si", 0.2047, 0.9816, 0.586], ["Si", 0.4687, 0.1467, 0.2882], ["O", 0.2773, 0.9253, 0.2279], ["Zn", 0.4371, 0.0976, 0.9454], ["O", 0.7368, 0.9682, 0.6189], ["O", 0.1768, 0.1662, 0.9175], ["O", 0.4661, 0.9011, 0.1074], ["O", 0.1983, 0.3798, 0.8743], ["O", 0.7975, 0.5405, 0.2607], ["Si", 0.6155, 0.9849, 0.5837], ["O", 0.0847, 0.0147, 0.6237], ["O", 0.9353, 0.1627, 0.2326], ["Si", 0.3115, 0.9695, 0.3536], ["O", 0.004, 0.2202, 0.624], ["O", 0.5834, 0.3408, 0.5597], ["Si", 0.0809, 0.4761, 0.4254], ["O", 0.6395, 0.5183, 0.4364], ["O", 0.3568, 0.666, 0.4359], ["O", 0.2894, 0.5744, 0.9077], ["O", 0.1111, 0.4869, 0.2922], ["O", 0.1411, 0.5557, 0.519], ["Si", 0.0291, 0.5487, 0.6014], ["Si", 0.1811, 0.817, 0.971], ["O", 0.0879, 0.7454, 0.0296], ["O", 0.4266, 0.4339, 0.1223], ["Si", 0.6491, 0.781, 0.4441], ["Si", 0.5418, 0.4915, 0.1035], ["O", 0.8076, 0.7335, 0.1492], ["Si", 0.15, 0.4069, 0.1848], ["Si", 0.0196, 0.1971, 0.1305], ["Zn", 0.907, 0.0247, 0.3374], ["O", 0.3898, 0.8114, 0.7884], ["O", 0.2576, 0.3343, 0.21], ["O", 0.47, 0.7401, 0.5944], ["O", 0.2964, 0.6557, 0.6646], ["Si", 0.5258, 0.2281, 0.5228], ["O", 0.9571, 0.2047, 0.0099], ["O", 0.9896, 0.6528, 0.6796], ["Si", 0.4996, 0.807, 0.7099], ["Si", 0.9775, 0.0901, 0.6026], ["O", 0.6099, 0.9106, 0.4683], ["O", 0.9558, 0.592, 0.0948], ["O", 0.2136, 0.9767, 0.4466], ["O", 0.7879, 0.6467, 0.7427], ["Si", 0.2603, 0.2644, 0.8944], ["Si", 0.0097, 0.6508, 0.9825], ["O", 0.52, 0.6133, 0.0547], ["Si", 0.3903, 0.6389, 0.5651], ["Si", 0.6743, 0.0569, 0.9251], ["O", 0.6128, 0.4125, 0.0095], ["O", 0.9337, 0.0703, 0.4794], ["O", 0.3395, 0.2204, 0.789], ["O", 0.2935, 0.7945, 0.0394], ["O", 0.1484, 0.9476, 0.9741], ["O", 0.6472, 0.8593, 0.2105], ["O", 0.1931, 0.7762, 0.8389], ["O", 0.5926, 0.7312, 0.7657], ["Si", 0.3653, 0.3189, 0.1298], ["Si", 0.8139, 0.959, 0.725], ["O", 0.4406, 0.2227, 0.18], ["O", 0.7578, 0.7759, 0.3663], ["O", 0.8964, 0.0581, 0.709], ["O", 0.6032, 0.487, 0.2217], ["O", 0.7879, 0.3178, 0.099], ["Si", 0.195, 0.0667, 0.0102], ["O", 0.2029, 0.2784, 0.6387], ["Si", 0.832, 0.6023, 0.1422], ["Si", 0.2774, 0.7752, 0.7322], ["O", 0.8093, 0.3532, 0.9031], ["Si", 0.838, 0.2445, 0.9831], ["O", 0.3904, 0.7379, 0.2273], ["Si", 0.8958, 0.7124, 0.7625], ["O", 0.286, 0.0718, 0.6334], ["O", 0.3998, 0.8795, 0.3954], ["O", 0.2397, 0.8633, 0.6381], ["O", 0.9632, 0.5195, 0.4833], ["Si", 0.4277, 0.7501, 0.3587], ["O", 0.3627, 0.0908, 0.3423], ["O", 0.0428, 0.4311, 0.6696], ["Si", 0.3565, 0.8435, 0.1484], ["O", 0.0782, 0.5583, 0.907], ["O", 0.0559, 0.323, 0.1582], ["O", 0.8463, 0.9339, 0.2369], ["O", 0.5208, 0.2215, 0.3847], ["Zn", 0.8281, 0.2682, 0.261], ["O", 0.3204, 0.0502, 0.0238], ["O", 0.6844, 0.723, 0.5618], ["Si", 0.6945, 0.4725, 0.3157], ["O", 0.3402, 0.279, 1.0], ["O", 0.9257, 0.7045, 0.8955], ["Si", 0.6762, 0.657, 0.6814], ["O", 0.8794, 0.8405, 0.7258], ["O", 0.5524, 0.0527, 0.2391], ["O", 0.7644, 0.145, 0.955], ["Si", 0.77, 0.831, 0.2402], ["O", 0.5528, 0.7244, 0.3765], ["O", 0.0972, 0.3462, 0.4633], ["Si", 0.0857, 0.3174, 0.6005], ["O", 0.5671, 0.113, 0.8799], ["O", 0.5351, 0.9317, 0.6806]]}, "run_times": ["r²SCAN and HSE06 on the channel's crystal in our DFT code (4 atoms): 11 s on 16 vCPUs (Intel Xeon).", "melt, quench and vibrations of the glass with PET-MAD, 6 runs (116 atoms): 1,247 to 2,965 s each on 4 vCPUs (AMD EPYC, Intel Xeon).", "r²SCAN relaxation of the glass in our DFT code, 6 runs (116 atoms): 167 to 259 s each on 16 vCPUs (AMD EPYC, Intel Xeon).", "levels of the glass in our DFT code, once with HSE06 and twice with dielectric-dependent PBE0, 6 runs (116 atoms): 216 to 389 s each on 16 vCPUs (AMD EPYC, Intel Xeon).", "melt and quench of the insulator on the channel with PET-MAD, 10 runs (299 atoms): 785 to 2,115 s each on 16 vCPUs (AMD EPYC, Intel Xeon).", "r²SCAN relaxation of the stack in our DFT code, 10 runs (389 atoms): 312 to 669 s each on 16 vCPUs (AMD EPYC, Intel Xeon)."]}